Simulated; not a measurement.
{"formula": "KNa2Ag3Cl6", "space_group": "C2/m", "property": "band gap", "method": {"name": "HSE06, without phonons or spin–orbit coupling, but for the values that name the coupling", "program": "dft", "known_error": "In our tests on 80 compounds of Cu or Ag, HSE06 missed the measured gap by 0.35 eV on average, and was usually too narrow."}, "notes": ["Coordinates of k are in the reciprocal axes of the conventional cell."], "structure": {"cell": {"a": 17.179, "b": 4.028, "c": 7.961, "beta": 101.62}, "sites": [["K", "2a", 0, 0, 0], ["Na", "4i", 0.3309, 0, 0.6605], ["Ag", "2c", 0, 0, 0.5], ["Ag", "4i", 0.3361, 0, 0.1686], ["Cl", "4i", 0.1665, 0, 0.5842], ["Cl", "4i", 0.1761, 0, 0.0902], ["Cl", "4i", 0.4984, 0, 0.2721]], "relaxed_in": "r²SCAN+rVV10", "starting_structure": "a calculated one from the Alexandria database"}, "values": {"band_gap_eV": 3.94, "gap_type": "indirect", "valence_top_at": "zone-boundary point k = (1, 0, −0.5)", "conduction_bottom_at": "Γ", "least_direct_gap_eV": 4.08, "least_direct_gap_at": "Γ", "band_gap_with_spin_orbit_eV": 3.91}, "ground_state": {"method": "r²SCAN+rVV10", "program": "dft", "energy_above_hull_meV_per_atom": 30, "band_gap_eV": 2.91, "magnetic_order": "none"}, "notes_on_the_results": {"notes": ["The gap with spin–orbit coupling is HSE06's, less the 0.03 eV that the coupling takes from the gap in r²SCAN on this structure."]}, "run_times": {"this_property": ["HSE06 single point with band energies (12 atoms, 36 k-points, bands at 4 k-points): 24 s on 16 vCPUs (Intel Xeon).", "r²SCAN single point, 2 runs (12 atoms): 14 s (36 k-points) and 29 s (162 k-points) on 4 vCPUs (Intel Xeon).", "r²SCAN single point with band energies (12 atoms, 36 k-points, bands at 85 k-points): 10 s on 16 vCPUs (Intel Xeon).", "r²SCAN single point with band energies (12 atoms, 36 k-points, bands at 21 k-points): 12 s on 4 vCPUs (Intel Xeon).", "r²SCAN+SOC single point with band energies (12 atoms, 36 k-points, with a search for the band edges over many further k-points): 18 s on 16 vCPUs (Intel Xeon).", "Together these used 18 vCPU-minutes.", "Of these, the runs added for a study of the band edges with spin–orbit coupling (methods run: r²SCAN, r²SCAN+SOC) used 11 vCPU-minutes.", "A calculation may also rest on runs that weren't added for it."]}}